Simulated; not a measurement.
{"formula": "C6H16Cl4N2Pb", "space_group": "P2_1/c", "property": "Bader charges", "method": {"name": "r²SCAN+rVV10, with Bader's analysis of the density", "program": "our DFT code", "known_error": "In our tests on over 100 crystals, our DFT code's and VASP's mean charges of an element differed by 0.01 e in the median, and by about 0.3 e at most, in perchlorates, where our DFT code's match a calculation with all the electrons."}, "notes": ["Sites are numbered by element in the order of the structure's list, and are given only where an element's atoms differ by 0.05 e or more.", "A Bader charge is not an oxidation state: in a salt it's usually smaller, and in an alloy it also counts how the atoms share the space.", "Our own script averages the atoms' charges, and gives any maximum of the density on a bond between two like atoms of a non-metal or metalloid to those atoms.", "The values leave out spin–orbit coupling.", "The remaining notes are on the crystal's structure and ground state.", "Another structure of this formula may hold other molecules, as an isomer does, and then isn't a form of the same compound.", "Without spin–orbit coupling, the gap in r²SCAN+rVV10 of a halide of Tl or Pb is typically about 10% too narrow.", "With spin–orbit coupling a gap in r²SCAN+rVV10 is usually too narrow, so it needn't be nearer the real one than the gap without."], "values": {"mean_charges_e": {"N": -1.15, "H": 0.23, "Pb": 1.32, "C": 0.04, "Cl": -0.72}, "charges_of_unlike_sites_e": {"H1": 0.48, "H2": 0.48, "H3": 0.49, "H4": 0.1, "H5": 0.08, "H6": 0.05, "H7": 0.05, "H8": 0.08, "C1": 0.26, "C2": -0.06, "C3": -0.07}, "mean_basin_volumes_Å3": {"N": 12.9, "H": 5.4, "Pb": 23.7, "C": 10.5, "Cl": 34.8}}, "structure": {"cell": {"a": 12.138, "b": 7.413, "c": 8.038, "beta": 110.24}, "sites": [["N", "4e", 0.2145, 0.0073, 0.5352], ["H", "4e", 0.1414, 0.5495, 0.0513], ["H", "4e", 0.2041, 0.4837, 0.9023], ["H", "4e", 0.2211, 0.1391, 0.5822], ["H", "4e", 0.3131, 0.7362, 0.0892], ["H", "4e", 0.3466, 0.0551, 0.8792], ["H", "4e", 0.4227, 0.6613, 0.4092], ["H", "4e", 0.4307, 0.1425, 0.6457], ["H", "4e", 0.489, 0.0707, 0.3239], ["Pb", "2a", 0, 0, 0], ["C", "4e", 0.3203, 0.5966, 0.1312], ["C", "4e", 0.3831, 0.5507, 0.3209], ["C", "4e", 0.4347, 0.001, 0.6816], ["Cl", "4e", 0.0467, 0.6824, 0.2158], ["Cl", "4e", 0.2444, 0.0859, 0.1642]], "relaxed_in": "r²SCAN+rVV10", "starting_structure": "a measured one from the Crystallography Open Database"}, "ground_state": {"method": "r²SCAN+rVV10", "program": "our DFT code", "energy_above_hull_meV_per_atom": 142, "magnetic_order": "none"}, "notes_on_the_results": {"notes": ["The remaining notes are on the crystal's structure and ground state.", "Another structure of this formula, in space group P2_12_12_1, lies 61 meV per atom below the crystal."]}, "run_times": {"this_property": ["Our DFT code, r²SCAN+rVV10 single point with Bader charges (58 atoms, 75 k-points): 32 s on 16 vCPUs (AMD EPYC)."]}}